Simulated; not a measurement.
{"formula": "SrS2O7", "space_group": "P-1", "property": "point defect", "of": {"defect": "Sr vacancy", "site": ["Sr", "1a", 0, 0, 0]}, "method": {"name": "r²SCAN supercell at one k-point, searched from several starting structures in PBEsol, corrected for its size, and set against HSE06's band edges", "program": "VASP 6.6.1, with our DFT code for the band edges and the permittivity, and pydefect 0.10.1 for the correction"}, "notes": ["Each charge's spin was chosen at a k-point that splits degenerate levels, and in PBEsol unless another came close there, so a higher one may be the true one.", "The remaining notes are on the crystal's structure and ground state.", "The gap in r²SCAN is typically 20 to 30% too narrow, by our tests."], "caution": "Some of these results are doubtful; see the notes after them.", "structure": {"cell": {"a": 5.542, "b": 7.751, "c": 9.45, "alpha": 93.94, "beta": 97.18, "gamma": 109.27}, "sites": [["Sr", "1a", 0, 0, 0], ["Sr", "1h", 0.5, 0.5, 0.5], ["S", "2i", 0.0018, 0.6485, 0.2661], ["S", "2i", 0.3262, 0.7289, 0.8148], ["O", "2i", 0.0764, 0.7949, 0.1769], ["O", "2i", 0.1439, 0.3187, 0.6245], ["O", "2i", 0.122, 0.8065, 0.8165], ["O", "2i", 0.2072, 0.5814, 0.3176], ["O", "2i", 0.2034, 0.5169, 0.8519], ["O", "2i", 0.407, 0.7169, 0.6756], ["O", "2i", 0.4637, 0.1958, 0.0665]], "relaxed_in": "r²SCAN", "starting_structure": "a guess, made by putting other elements into another crystal's structure, and relaxing or resizing it with learned potentials"}, "values": {"stable_charges": null, "transition_levels": null, "formation_energy_with_fermi_level_at_valence_band_top_eV": null, "formation_energy_with_fermi_level_in_mid_gap_eV": null}, "ground_state": {"method": "r²SCAN", "program": "our DFT code", "energy_above_hull_meV_per_atom": 16, "magnetic_order": "none"}, "notes_on_the_results": {"notes": ["Charges from +2 to −2 were calculated, in a supercell of 60 atoms whose images lie 10.9 Å apart. There, at one mean-value k-point, away from Γ, VASP relaxed 29 defect structures with PBEsol, and then, with r²SCAN, the best at each charge that the defect held. A relaxation stops, often at its first step in the second functional, once it is predicted to gain under 4 meV more in the first or 8 meV in the second, and that gain is counted. One that runs out of steps may have up to 50 meV left. The size correction (after Kumagai and Oba) uses a static permittivity of 3.9 to 5.3 by axis. Of two sites it is on the one that is lowest at a charge of −2, by 0.54 eV in PBEsol. Its other charges were started only there, and on another site its levels may differ.", "The band edges are HSE06's, by our DFT code, 7.4 eV apart. Aligned by the mean electrostatic potential, HSE06's valence-band top lies 0.87 eV below r²SCAN's, and its conduction-band bottom 0.22 eV above r²SCAN's, whose gap is 6.33 eV with the supercell's settings. Unless it is said below, a deep level stays put while those edges move, so its depth changes by that edge's shift.", "The defect's levels aren't settled, since at a charge of +2 and 0 the whole cell rearranged. Started from the same rearrangement, the perfect supercell gains nothing that matters in PBEsol, so the rearrangement is the defect's own, and reaches too far for this cell.", "The study goes on without counting those runs of the defect, so none of the numbers below is settled. As the Fermi level rises through the gap, the defect's charge goes from 0 to −1, then −2. (0/−1) lies 0.57 eV above the valence-band top and 6.85 eV below the conduction-band bottom. (−1/−2) lies 2.04 eV above the valence-band top and 5.38 eV below the conduction-band bottom. At a charge of 0 the hole has a wide orbital made of the band's own states, so that hole's energy is counted from the valence-band top, and moves with it from r²SCAN to HSE06. But one of the defect's orbitals is on the border between those that move with their band edge and those that don't, which leaves its donor level, its acceptor level and its deepest level unsettled.", "At a charge of −2, its 6 nearest O (at first 2.48 to 2.51 Å away) move by 0.2 to 0.4 Å outwards. At a charge of −1, with one unpaired electron, its 6 nearest O (at first 2.48 to 2.51 Å away) move by up to 0.3 Å outwards. At a charge of 0, with two unpaired electrons, its 6 nearest O (at first 2.48 to 2.51 Å away) move by up to 0.3 Å outwards.", "Formation energy, not settled: 0.26 eV with the Fermi level in mid-gap (5.07 eV at the valence-band top and −7.16 eV at the conduction-band bottom), under the conditions of growth that favour the defect most, with a chemical potential, counted from the element at 0 K, of −8.58 eV for Sr, in equilibrium with O₂ gas at 1000 K and 1 bar, solid SrS₃O₁₀ (structure by analogy) and solid SrSO₄ from the Materials Project. Under the conditions that favour it least, it costs 0.52 eV more. Where the energy is below zero, the defect would form until it had moved the Fermi level. These energies put the crystal 16 meV per atom above its competing phases of other formulas, which is within the functional's error, so it is taken as level with them, which narrows the chemical potentials' range or fixes them.", "At a charge of −1 the defect can capture an electron from the conduction-band bottom, which frees 5.38 eV. Its luminescence isn't settled, since its levels aren't, so these numbers are only for information. The atoms then move, by 4.0 amu^½ Å in mass-weighted distance, and give 0.66 eV to phonons, so the emission peaks at 4.72 eV. Of that relaxation, 0.52 eV is the correction for the cell's size, mostly for the ions' polarisation beyond it. The motion and its forces are only those within the cell. By the forces that set off that motion, the phonons' mean energy is 71 meV, and so the Huang–Rhys factor is 9.2. That makes the band 0.51 eV wide at half its height in the cold, and 0.54 eV at 300 K. The two states' parabolas cross 8.4 eV up, which is the classical barrier to capture without light. Any error in HSE06's gap passes into these energies.", "At a charge of +2 and 0 at least one starting structure didn't settle, or rearranged the whole cell, and is left out. At a charge of 0 or above, the vacancy's holes can bond the anions around it in many ways. So further starting structures brought those anions together, or moved one towards the empty site. The most promising new structures, if any, were also relaxed in r²SCAN, and count where it finds them clearly lower. A still lower one isn't ruled out. Not every starting structure settled in the search for a distortion that traps a hole at a charge of −2, so a lower state at a charge of −1 may have been missed.", "These further numbers aren't settled. States at a charge of +2 and 0 aren't counted, since the whole cell rearranged. If they are counted, then by r²SCAN's own states, at +2, +1, 0, −1 and −2, (0/−1) lies 1.91 eV above the valence-band top, and the uncounted state at a charge of +2 misses being stable by 0.33 eV."], "on_the_method": {"known_error": "This sort of defect wasn't checked systematically, but donors' levels deeper than 0.1 eV were 0.4 eV from measured ones on average, and anion vacancies' 0.6 eV; formation energies were 0.5 eV off for Schottky and Frenkel pairs, nearly all in halides, and a like calculation of neutral oxygen vacancies was 0.8 eV off."}}, "run_times": {"this_property": ["Our DFT code, r²SCAN single point (20 atoms, 24 k-points): 9 s on 4 vCPUs (AMD EPYC).", "Our DFT code, HSE06 single point with band energies (20 atoms, 18 k-points, bands at 4 k-points): 1.8 min on 16 vCPUs (AMD EPYC).", "Our DFT code, r²SCAN single point with band energies (20 atoms, 64 k-points, bands at 4 k-points): 9 s on 16 vCPUs (AMD EPYC).", "Our DFT code, r²SCAN DFPT Γ-point phonons, permittivity and Born charges with their ground state (20 atoms, 24 k-points, further k-points of its own for the field's response): 44 s on 16 vCPUs (AMD EPYC).", "pydefect, finite-size charge corrections, 29 runs: 2 to 5 s each on 4 vCPUs (AMD EPYC), summing to 73 s.", "Its runs, timed or not, include those on the perfect crystal, and any on an element, but not those behind its hull of competing phases."]}}